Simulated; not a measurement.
{"step": "Si3H8* + Br* → SiH3SiH2SiH2* + HBr*", "face": "NbSi₂(10-12)", "about": "Part of a network of reactions for the thermal atomic layer deposition of NbSi2 on itself. The slab was cut from the crystal at rev-vdW-DF2's lattice (a = 4.810, c = 6.607 Å), and is 7.6 Å thick, with its lowest 52% of atoms held and Si outermost. In rev-vdW-DF2 it had the lowest surface energy, by only 1 to 3%, of 24 endings of 6 low-index faces that aren't polar, each in its smallest cell, at chemical potentials midway between those of the film's equilibria with its two neighbouring solids. In rev-vdW-DF2's tests of this slab with Cl, CO and an adatom, a finer k-mesh than the energies' moved an energy of adsorption by up to 0.006 eV (0.5%), a wider cell (where the site was the same) by 0.01 eV (1.0%), and more held layers by 0.03 eV (2.5%), where the percentages are of those energies' mean size.", "method": "Plane-wave PAW DFT in our DFT code. rev-vdW-DF2 made the structures and vibrations, from starts that learned potentials proposed, and r²SCAN+rVV10, optB88-vdW and RPBE are single points on those structures. optB88-vdW is close kin to rev-vdW-DF2, so their agreement shows little, and RPBE has no dispersion, so it binds large fragments too weakly. A star marks what is adsorbed. Each fragment is alone in its cell on a clean face, where a film that grows is crowded and rough. Energies are electronic, with no zero-point energy unless they say so. The slab is Nb27Si60, with its lowest 45 atoms held, in a cell of 1.53 nm² by 25 Å, with a dipole correction. Its k-mesh is 2×2 shifted for structures and 3×3 shifted for energies, which are extrapolated from a Gaussian smearing of 0.2 eV. Each energy had a search for lower electronic states. rev-vdW-DF2's also tested for a magnet, and the other methods have spin only where it found one. Wavenumbers are with the slab held still, so by the reduced mass the stretch of a bond to one of its atoms is too low, by up to about half where that atom is much the lighter. Reactants and products are each at their lowest found, and apart, from runs that aren't among those timed here. For a metal complex that any cycle doses, a whole silane, H2, O2, O3 and N2O, that is only among the forms in which it lands from the gas. Atoms count as bonded within 1.22 times the sum of their covalent radii plus 0.1 Å, and hollows of different stacking aren't told apart.", "search": "The learned potential PET-MAD began 18 scans and 40 guesses with the bonds half made, and refined the lowest, which it also tried at 24 other places. Another learned potential climbed from 32 copies of the lowest tops. DFT tried 1 of the lowest paths, and a lower one may exist. Moves between sites and conformers are taken to be faster than the step. One calculator jumped between all these structures, which is the likely cause of any warning on its trajectory's energy.", "known_errors": ["Against 15 barriers of small molecules on Ru, Rh, Ir and NiAl, derived from measurements (three are those of functionals that match molecular beams, one of them RPBE), the mean absolute error was 0.41 eV (46% of the mean size) in rev-vdW-DF2, 0.50 (55%) in r²SCAN+rVV10, 0.35 (39%) in optB88-vdW and 0.16 (18%) in RPBE. On average rev-vdW-DF2 put the 7 from the gas 0.56 eV (77%) too low, the 5 splittings on the surface 0.29 eV (31%) too low and the 3 recombinations 0.28 eV (22%) too high. In rev-vdW-DF2, 29 differences between them of over 0.2 eV (0.87 on average) were 58% off, and 86% had the right sign. So rev-vdW-DF2 missed our pass mark (0.2 eV and 25%, with differences under 50% off and 85% right in sign). RPBE met it. Trends between faces are barely tested. No measured case had a halogen, a precursor or a large ligand, or was on Mo or a silicide.", "A random 162 steps were searched again on PET-MAD alone, about three times as hard and from another seed. In rev-vdW-DF2 its top was over 0.1 eV lower (about 14% of a typical barrier) in 24, and that much higher in 11. Only 10 of the lower ones were converged saddles that lead to the products, and those were at most 0.5 eV lower.", "As a test of the program alone, VASP made r²SCAN+rVV10 single points on the same structures for 1099 steps of smaller fragments without spin. Its barriers differed from our DFT code's by a mean 0.004 eV (0.6% of their mean size), and by at most 0.03."], "outcome": "On the lowest proposed path DFT couldn't converge this step's saddle, so the barrier is only an estimate, which may be too high or too low. The top is no stationary point: DFT relaxed it with its reacting coordinates held where PET-MAD's path was highest, and with springs on any other bond within the adsorbate that was about to part. ", "reaction_energy_eV": {"rev-vdW-DF2": 0.98, "r²SCAN+rVV10": 1.05, "optB88-vdW": 0.81, "RPBE": 0.71, "range": "0.34 eV, 38% of their mean size (0.24 eV without RPBE)", "signs": "agree"}, "in_rev-vdW-DF2": {"apart": {"Si3H8*": "Si to 2 Nb and 1 Si (×2); H to 1 Nb (×4); Si to 1 Si", "Br*": "Br to 1 Nb and 1 Si", "HBr*": "no bond to the slab", "SiH3SiH2SiH2*": "Si to 1 Nb and 1 Si; H to 1 Nb (×3); Si to 2 Nb and 1 Si"}, "at_the_top": {"bonds_to_the_slab_Å": {"Si1–Si(s)": [2.56], "Si1–Nb(s)": [2.67, 2.77], "H2–Nb(s)": [1.89], "H3–Nb(s)": [1.97], "Si5–Si(s)": [2.84], "Si8–Nb(s)": [2.69, 2.73], "Si8–Si(s)": [2.86], "H9–Nb(s)": [1.91], "Br12–Si(s)": [2.87]}, "own_bonds_Å": {"Si1–H2": 1.75, "Si1–H3": 1.65, "Si1–H4": 1.5, "Si1–Si5": 2.42, "Si5–H6": 1.5, "Si5–H7": 1.5, "Si5–Si8": 2.43, "Si8–H9": 1.68, "Si8–H10": 1.51, "H11–Br12": 1.63}, "bader_charge_e": -1.05, "bader_charges_e": {"Si1": 1.26, "Si5": 1.17, "Si8": 0.86, "Br12": -0.3}, "work_function_eV": {"clean": 4.98, "with_it": 4.86}, "d_band_centre_of_the_bonded_atoms_when_clean_eV": 0.62, "largest_move_of_a_slab_atom_Å": 0.22, "wavenumbers_cm-1": "416i 37i 39 88 91 102 129 149 191 220 256 338 371 379 426 452 476 505 517 538 600 606 630 706 749 860 904 1212 1233 1318 1414 1462 2032 2055 2072 2106", "structure_Å": "Si1 0.00 0.00 1.26; H2 -0.79 1.46 0.70; H3 0.93 -1.37 1.28; H4 -1.08 -0.43 2.22; Si5 1.37 1.67 2.35; H6 0.26 2.46 2.99; H7 2.28 1.13 3.42; Si8 2.84 3.21 1.17; H9 4.12 2.12 1.17; H10 3.42 3.79 2.44; H11 2.67 5.44 1.12; Br12 2.54 6.71 2.13; Nb(s) -0.42 1.12 -1.12; Nb(s) 0.95 -1.76 -0.65; Si(s) 2.02 0.60 -0.20; Nb(s) 2.82 4.63 -1.11; Nb(s) 4.24 1.81 -0.71; Si(s) 5.23 4.24 -0.01; Si(s) 3.70 7.17 -0.46"}}, "run_times": ["a search for a fragment's poses with the learned potential PET-MAD (98 atoms): 1,390 s on 16 vCPUs (AMD EPYC).", "a search for a step's saddles with the learned potential PET-MAD (99 atoms): 1,692 s on 16 vCPUs (AMD EPYC).", "rev-vdW-DF2 search for a saddle and its ends in our DFT code, with the learned potential PET-MAD choosing the steps, 2 runs (99 atoms): 1,643 to 1,964 s each on 16 vCPUs (Intel Xeon).", "rev-vdW-DF2 relaxation of a slab in our DFT code (87 atoms): 33 s on 16 vCPUs (AMD EPYC).", "rev-vdW-DF2 single point on a slab in our DFT code, with a search for lower electronic states, 3 runs (87 to 99 atoms): 16 to 197 s each on 16 vCPUs (AMD EPYC).", "r²SCAN+rVV10 single point on a slab in our DFT code, with a search for lower electronic states, 2 runs (87 to 99 atoms): 89 to 327 s each on 16 vCPUs (AMD EPYC, Intel Xeon).", "optB88-vdW single point on a slab in our DFT code, with a search for lower electronic states, 2 runs (87 to 99 atoms): 41 to 48 s each on 16 vCPUs (AMD EPYC).", "RPBE single point on a slab in our DFT code, with a search for lower electronic states, 2 runs (87 to 99 atoms): 24 to 119 s each on 16 vCPUs (AMD EPYC, Intel Xeon).", "searches for saddles and their ends with a learned potential, and not DFT (99 atoms): 41 s on one shared H100.", "rev-vdW-DF2 force constants of an adsorbate by finite differences in our DFT code, 2 runs (99 atoms): 671 to 869 s each on 16 vCPUs (Intel Xeon)."]}